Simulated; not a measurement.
{"formula": "Cs3RbTl2Br6", "space_group": "C2/m", "property": "refractive index and optical absorption", "method": {"name": "r²SCAN+rVV10 by independent particles, moved to HSE06's gap, without excitons, local fields, phonons or spin–orbit coupling", "program": "dft", "known_error": "In our tests on 54 crystals with direct gaps over 1.2 eV, it missed the refractive index measured below the gap by 3% on average, while Abbe numbers were about a quarter too high, and absorption near the edge was often only half the measured."}, "notes": ["If p, d or f levels of Tl form a band edge, spin–orbit coupling mixes them, which can brighten a weak or forbidden transition, though not one that parity forbids, and can shrink the spread between polarisations.", "The onsets share the error of HSE06's gap. In our tests on ten halides of Tl or Pb, HSE06 without spin–orbit coupling missed the measured gap by 0.3 eV on average, either way.", "In our tests on five halides of Tl or Pb, HSE06's gap with the coupling was 0.4 to 1.0 eV narrower than the measured one.", "Coordinates of k are in the reciprocal axes of the conventional cell.", "The remaining notes are on the crystal's structure and ground state.", "Without spin–orbit coupling, the gap in r²SCAN+rVV10 of a halide of Tl or Pb is typically about 10% too narrow.", "With spin–orbit coupling a gap in r²SCAN+rVV10 is usually too narrow, so it needn't be nearer the real one than the gap without."], "caution": "Some of these results are doubtful; see the notes after them.", "structure": {"cell": {"a": 8.493, "b": 14.714, "c": 8.515, "beta": 109.43}, "sites": [["Cs", "2a", 0, 0, 0], ["Cs", "4g", 0, 0.3339, 0], ["Rb", "2d", 0, 0.5, 0.5], ["Tl", "4h", 0, 0.1669, 0.5], ["Br", "4i", 0.238, 0, 0.7278], ["Br", "8j", 0.2452, 0.3311, 0.7286]], "relaxed_in": "r²SCAN+rVV10", "starting_structure": "a calculated one from the Alexandria database"}, "values": {"refractive_index_at_long_wavelengths": 1.78, "electronic_permittivity": 3.18, "refractive_index_at_589_nm": 1.83, "refractive_index_at_589_nm_by_polarisation": {"perpendicular to the ab plane": 1.82, "along a": 1.83, "along b": 1.83}, "birefringence_at_long_wavelengths": 0.01, "birefringence_at_589_nm": 0.012, "abbe_number": 24, "onset_of_direct_absorption_at_1_per_μm_eV": 4.68, "onset_above_band_gap_eV": 0.2, "onset_of_direct_absorption_at_10_per_μm_eV": 5.07, "direct_absorption_at_589_nm_per_μm": 0, "efficiency_of_an_ideal_solar_cell_0.5_μm_thick_by_direct_absorption_percent": 0.0}, "ground_state": {"method": "r²SCAN+rVV10", "program": "dft", "energy_above_hull_meV_per_atom": 40, "magnetic_order": "none"}, "notes_on_the_results": {"notes": ["Every transition is moved up by 0.55 eV, which makes the least direct gap 4.50 eV, as in HSE06. The band gap in HSE06 is 4.48 eV, and without phonons nothing is absorbed between the two.", "The transition across r²SCAN+rVV10's least direct gap, at the zone-boundary point k = (0, 0, 0.5), is forbidden or nearly so: its Kane energy 2|p|²/m is under 0.01 eV. The first transition at that point whose mean Kane energy is 1 eV or more lies 0.11 eV higher.", "Some polarisation reaches 1 per μm at 4.62 eV, and at 4.94 eV all of them do, a spread of 0.32 eV. The first polarisation lies nearly perpendicular to the ab plane and the last along a, 89° apart.", "Up to 12 eV, the mean ε₂, smoothed by 0.1 eV, has peaks of 6.1 at 6.1 eV and 3.2 at 10.0 eV.", "Spin–orbit coupling, which is left out, narrows the least direct gap by 0.23 eV, and may move the onsets by as much."]}, "run_times": {"this_property": ["HSE06 single point with band energies (12 atoms, 18 k-points, bands at 6 k-points): 29 s on 16 vCPUs (Intel Xeon).", "r²SCAN+rVV10 single point with independent-particle optics (12 atoms, 36 k-points, 136 bands, k·p interpolation between the k-points): 2.5 min on 4 vCPUs (Intel Xeon).", "r²SCAN+rVV10 single point with independent-particle optics (12 atoms, 36 k-points, 1 k-point for the optics, 38 empty bands): 90 s on 4 vCPUs (Intel Xeon).", "Together these used 24 vCPU-minutes."]}}